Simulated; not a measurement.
{"formula": "Ca3Al3NbSi2O14", "space_group": "P321", "property": "lattice thermal conductivity", "of": {"temperature_K": 300}, "method": {"name": "the phonons' Boltzmann equation with three-phonon, four-phonon and isotope scattering, and wave-like tunnelling between branches, on forces from r²SCAN", "program": "The DFT code, phono3py 4.13 and FourPhonon 1.3, with our own scripts for the force constants", "known_error": "In our test of r²SCAN near 300 K on 44 crystals that are bonded in three dimensions, it lay typically 13% above single crystals' measured values and 50% above polycrystals', and one in ten was off by a factor of 2."}, "notes": ["The crystal is taken as perfectly ordered, and any mixing of its elements on one kind of site, as in a solid solution, would usually lower the conductivity, and greatly if their masses differ widely.", "The conductivity is a mean over directions, for the perfect lattice as it is at 0 K, whether or not that survives to this temperature.", "The force constants were fitted to the forces in 62 randomly displaced supercells, with Born charges found by perturbation theory with r²SCAN.", "The strongest bonds set the cubic forces' share, which says little of a loosely held atom.", "The carriers' medians are weighted by the heat that each mode carries, and that of the free path needn't be the product of the other two. These medians follow whichever modes still carry the heat, so more scattering can raise them.", "Branches are counted from the lowest at each wavevector.", "The phonons' mesh has 225 wavevectors, and a listed mode's share of the heat is that of all its equivalent wavevectors together. The modes nearest Γ also stand for the longer waves that the mesh misses, so their shares, and those of the lowest frequencies, depend on the mesh. The four-phonon rates are sampled at random, so the lifetime and share of a mode that is scattered mostly that way can be far off.", "Tunnelling between branches is in the conductivity, and is left out of the shares of the heat and of the medians.", "The grains' walls are taken to scatter every phonon. The values by axis within one grain have the bulk crystal's tunnelling.", "An element's sites are numbered in the order in which the structure lists them.", "Wavevectors q are in the reciprocal axes of the conventional cell.", "The remaining notes are on the crystal's structure and ground state.", "In a wide-gap oxide of Ti, V, Nb, Ta, Mo or W, the gap in r²SCAN is typically 0 to 15% below the measured edge of absorption, by our tests."], "structure": {"cell": {"a": 8.011, "c": 4.911}, "sites": [["Ca", "3e", 0.4232, 0, 0], ["Al", "3f", 0.7435, 0, 0.5], ["Nb", "1a", 0, 0, 0], ["Si", "2d", "1/3", "2/3", 0.4558], ["O", "2d", "1/3", "2/3", 0.7812], ["O", "6g", 0.0905, 0.2269, 0.7579], ["O", "6g", 0.155, 0.6835, 0.3197]], "relaxed_in": "r²SCAN", "starting_structure": "a calculated one from the Materials Cloud three-dimensional crystals database, as copied in the data set Massive Atomic Diversity"}, "values": {"conductivity_W_per_m_K": 1.8, "conductivity_by_axis_W_per_m_K": {"a": 1.7, "b": 1.7, "c": 2.0}, "isotopically_pure_conductivity_W_per_m_K": 1.8, "conductivity_in_100_nm_grains_W_per_m_K": 1.8, "conductivity_by_axis_within_one_100_nm_grain_W_per_m_K": {"a": 1.7, "b": 1.7, "c": 2.0}, "frequency_below_which_heat_is_carried_in_100_nm_grains_cm-1": {"50%": 130, "90%": 479}, "percent_of_heat_by_the_lowest_three_branches_in_100_nm_grains": 38, "lattice_thermal_diffusivity_mm2_per_s": 0.76, "isochoric_heat_capacity_MJ_per_m3_K": 2.4, "heat_carriers": {"median_free_path_nm": 1.7, "median_speed_km_per_s": 2.1, "median_lifetime_ps": 0.89, "percent_of_heat_capacity_that_carries_half_the_heat": 5.1}, "frequency_below_which_heat_is_carried_cm-1": {"50%": 124, "90%": 465}, "percent_of_heat_by_frequency_cm-1": {"0 to 100": 44, "100 to 200": 20, "200 to 300": 15, "300 to 400": 10, "400 to 500": 3, "500 to 600": 2, "600 to 700": 2, "over 700": 4}, "percent_of_heat_by_branch": {"1": 13, "2": 20, "3": 8, "4": 5, "5": 2, "6": 3, "7 to 69": 50}, "modes_that_carry_the_most_heat": [{"branch": 1, "at": "q = (1/5, 0, 0)", "equivalent_wavevectors": 6, "frequency_cm-1": 32, "speed_km_per_s": 3.3, "lifetime_ps": 4.6, "percent_of_heat": 3.8}, {"branch": 2, "at": "q = (0, 1/5, 1/9)", "equivalent_wavevectors": 6, "frequency_cm-1": 46, "speed_km_per_s": 3.2, "lifetime_ps": 5.1, "percent_of_heat": 3.3}, {"branch": 2, "at": "q = (1/5, 0, 1/9)", "equivalent_wavevectors": 6, "frequency_cm-1": 48, "speed_km_per_s": 3.7, "lifetime_ps": 3.9, "percent_of_heat": 3.3}, {"branch": 3, "at": "q = (0, 0, 1/9)", "equivalent_wavevectors": 2, "frequency_cm-1": 60, "speed_km_per_s": 7.0, "lifetime_ps": 3.0, "percent_of_heat": 3.0}, {"branch": 1, "at": "q = (0, 1/5, 1/9)", "equivalent_wavevectors": 6, "frequency_cm-1": 42, "speed_km_per_s": 3.2, "lifetime_ps": 4.2, "percent_of_heat": 2.7}, {"branch": 2, "at": "q = (1/5, 0, 0)", "equivalent_wavevectors": 6, "frequency_cm-1": 35, "speed_km_per_s": 3.2, "lifetime_ps": 3.2, "percent_of_heat": 2.5}, {"branch": 2, "at": "q = (0, 0, 1/9)", "equivalent_wavevectors": 2, "frequency_cm-1": 29, "speed_km_per_s": 3.8, "lifetime_ps": 8.1, "percent_of_heat": 2.4}, {"branch": 3, "at": "q = (1/5, 0, 0)", "equivalent_wavevectors": 6, "frequency_cm-1": 59, "speed_km_per_s": 4.2, "lifetime_ps": 1.7, "percent_of_heat": 2.4}], "heat_capacity_weighted_anharmonic_linewidth_percent_of_frequency": 3.9, "cubic_forces_at_classical_thermal_displacements_percent_of_harmonic": 14, "four_phonon_percent_of_heat_carrying_phonons_scattering": 18, "tunnelling_percent_of_conductivity": 44}, "ground_state": {"method": "r²SCAN", "program": "dft", "energy_above_hull_meV_per_atom": 17, "magnetic_order": "none"}, "notes_on_the_results": {"notes": ["The conductivity would be 18% higher without four-phonon scattering, and unchanged in the relaxation-time approximation.", "Our own correction for the longest sound waves, which phono3py's mesh samples poorly, gives 6% of the conductivity.", "Tunnelling isn't calculated again for the mean values without four-phonon scattering, with one isotope of each element and in grains, but is held at 0.81 W/(m K).", "By the fitted force constants, the lowest optical mode at Γ is 72 cm⁻¹, with 78% of its kinetic energy on O (75% on O3) and 16% on Ca; and the lowest mode of the waves that double the cell, at M, is 63 cm⁻¹, with 35% of its kinetic energy on O (20% on O2 and 12% on O3), 34% on Ca, 17% on Nb and 11% on Al.", "A separate calculation of its harmonic spectrum, by frozen waves, found no imaginary mode at its own wavevectors."]}, "run_times": {"this_property": ["Drawing of randomly displaced supercells: 2 s on 4 vCPUs (AMD EPYC).", "r²SCAN single point, 29 runs: from 6 s (69 atoms, 6 k-points) to 20 s (115 atoms, 4 k-points) on 16 vCPUs, summing to 5.5 min.", "r²SCAN single point, 3 runs (115 atoms): from 3 s (6 k-points) to 3 s (2×2×2 k-mesh) on one H100 GPU, summing to 9 s.", "r²SCAN single point, 34 runs: from 11 s (69 atoms, 4 k-points) to 74 s (115 atoms, 4 k-points) on 4 vCPUs, summing to 14 min.", "r²SCAN DFPT permittivity and Born charges with their ground state (23 atoms, 36 k-points, further k-points of its own for the field's response): 13 s on 16 vCPUs (AMD EPYC).", "phono3py and FourPhonon, phonon Boltzmann transport with three-phonon scattering and randomly sampled four-phonon processes, after a fit of force constants to given forces (23 atoms, 225 three-phonon q-points): 2.7 min on 16 vCPUs (AMD EPYC).", "Together these used 3.2 vCPU-hours and 9 s of an H100."]}}